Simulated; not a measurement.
{"film": "amorphous InGaZnO₄ of low density (5.24 g/cm³)", "defect": "one added H", "series": "Added H atoms in amorphous InGaZnO₄ of low density (5.24 g/cm³), from site to site", "method": "Plane-wave PAW DFT in our DFT code, at the one k-point (¼, ¼, ¼) and at the film's own fixed lattice. r²SCAN found the structures, with the middle of a smooth cutoff at 330 eV in the searches and then at 540 eV. HSE06, DD-PBE0 and HISS are single points at those structures, at 510 eV. DD-PBE0 has 1/ε∞ = 0.307 of exact exchange, by the film's calculated ε∞, and HISS is a double range-separated hybrid. An even number of electrons was relaxed without spin, and then tested for a lower magnetic state in r²SCAN, but in the hybrids only at saddles with a narrow gap. \"HSE06, relaxed\" is no single point, but has each structure converged again in HSE06. At each charge DFT relaxed starting structures about the site, and for a full shell that stayed there a learned potential proposed more. The lowest form at the site was taken, which needn't be the lowest in the cell. Where hops were searched, it then settled, step by step, into any lower minimum that it reaches with its electrons kept, either over less than 0.2 eV or, if that minimum is no hop away, by a way no higher than its lowest hop. Values are for the settled form unless they say otherwise. H was searched throughout one sphere, of radius 3.5 Å about an O, so its forms lie at different places. At +1 it's a hydroxyl. At −1 it was searched as H⁻ on metal, and separately as a hydroxyl beside two electrons that metals trap within 4.2 Å of the H, and a level takes the lower of those in each method unless it says otherwise. That second search mostly began by drawing two metals together as the O between them made way. It had no learned potential, hops or settling, so how fast its form arises is unknown, and charge 0 wasn't started from it. A hop moves an O or H by over 1.5 Å to another site, or changes what an H is bonded to. It keeps any trapped electrons at every minimum and saddle on its way, and in r²SCAN has a barrier back of at least 0.15 eV. Its barrier is r²SCAN's highest saddle over the start, with no zero-point energy or correction for images. Where it has several, those within 0.1 eV of that one were tested too, and some lower ones, as where its prefactor is large. Its rate adds the waiting time over any of them that lengthens the wait by a quarter or more in some method. An untested one may still be the slowest. A rate is along that one way, and counts no time in any minimum but the start. A hop's end may fall further. A single hop may be undone, so these aren't the activation energies of diffusion. Climbing-image nudged elastic bands (NEBs) ran towards the likeliest neighbouring minima. A saddle was sought at each hump, and any that converged was relaxed down both sides, until saddles, or NEBs with no hump, joined the two ends, or a few rounds had run. The lowest hops found are given, with each sort of end in turn. Rates are from harmonic transition-state theory with quantum modes and no thermal expansion, times Skodje and Truhlar's tunnelling factor for a parabolic barrier. A prefactor is one saddle's rate divided by exp(−barrier/kT), so it includes the zero-point energy, which the barrier leaves out. Every method's rate has r²SCAN's prefactor, in which any other mode within 15 cm⁻¹ of zero counts as 15. The modes are the whole cell's, at the lower cutoff. Structures and charges are r²SCAN's. In, Ga and Zn count as bonded to O within 2.65, 2.35 and 2.5 Å, and to H within 2.45, 2.2 and 2.25. A bond to O is broken or made if it passes that by 0.15 Å on both sides. Coordinates are in Å from the O, the vacant site, the H or the middle of two H.", "film's_making": "The film is modelled by 8 cubic, periodic and stoichiometric cells of 168 atoms, with no surface and no hydrogen of their own. A learned potential cooled each from a melt, at 10 K/ps from 1,900 to 700 K, in a swollen box that it then released, which left it less dense, with wider voids. r²SCAN relaxed the cells to zero pressure, though a cube keeps a shear stress of about 1 GPa, and aged them: it put a vacancy (neutral, and +2) or a proton at each O, or a hydride beside each metal atom, relaxed, undid that and relaxed again, and kept any form that was over 0.04 eV lower with no O–O or metal–metal bond. A wider search can still find lower ones. A sputtered or ALD film isn't made so, and its structure may differ.", "known_errors": "At 34 sites r²SCAN's search was repeated with twice the effort and another seed. Of their 50 lowest barriers, 37 stayed within 0.05 eV. The rest moved by a median of 24%, and three several-fold, mostly as the defect began in another form. At the full cutoff and with opposite finite differences, 12 hops' r²SCAN prefactors moved by 0.08 of a decade (root mean square; 20%), but the harmonic approximation itself wasn't tested. Converged again in cells eight times as large, in r²SCAN at the lower cutoff, 61 barriers moved by 0.10 eV (root mean square; 12% of their mean), and most where the defect rearranges the film widely. Nine more had saddles whose filled level lay over r²SCAN's conduction edge or within 0.3 eV of it, and at least four of those ionised. Even with their electrons kept at the defect, the nine fell by 25% on average (17% in HSE06 at those structures), and two by over 75%. At the same structures, 31 r²SCAN barriers differed in VASP by 0.05 eV (root mean square; 6%). Against the RPA at the same structures, 36 barriers of defects with H were on average 12% lower in r²SCAN, and 7 to 8% in HSE06 and DD-PBE0, while HISS's scattered by 12%. For 24 of bare vacancies, the root mean square difference was 5% in HSE06 and DD-PBE0, 10% in r²SCAN and 14% in HISS. ", "lab_check": "We found no measurement of single hops in a film, or of H⁻'s, so only H⁺'s long-range diffusion was tested. For H⁺ in crystalline In₂O₃, HSE06's diffusivity at 450 °C was 6 times the measured one, within our bar of 30 times, but its activation energy was 44% (0.21 eV) too high, which misses our bar of 25%. In amorphous InGaZnO₄, HSE06's diffusivity (a geometric mean of eight cells) was off from four measured ones by a factor of 12 (from the logarithms' root mean square), within the bar of 30, being about 12 times too low at 100 °C and 19 times too high at 400. Its activation energy was 54% (0.44 eV) over the slope through those four, which misses the bar of 25%, and the other methods' were 46 to 68% over. The search was widened after the first comparison, in which HSE06 had a factor of 14 and 61%. The four are from one study, by way of a later paper's figure, of films rich in H whose ratio we took to be 1:1:1, and don't lie on one line: deuterium's slope up to 200 °C is 0.89 eV, and H's from 300 °C is 1.29. In crystalline ZnO, where we set no bar as measured slopes disagree, HSE06's diffusivity at 300 °C was about 85 times two measured ones, which traps may lower. Models of films' anneals and transistors' drift that were built on like calculations have missed their tests against measurements.", "cell": {"atoms": "In24 Ga24 Zn24 O96", "side_Å": 13.47, "film's_density_g/cm³": 5.24}, "site": "cell 3, site 156, an O that was chosen at random, apart from its cell's others", "charges": [{"charge": "+1", "start": {"hydrogen_is": "a hydroxyl", "hydrogen": [{"nearest_O_Å": 0.966, "next_O_Å": 2.47, "between_those_O_Å": 2.82, "nearest_O's_metals": "Ga at 1.88 Å (4 O), In at 2.15 Å (5 O)", "Bader_charge_e": 0.61}]}, "search": "15 relaxations at neighbouring places, 29 NEBs and 32 saddles", "hops": [{"hop": "the proton moves to another O", "saddles_on_the_way": 1, "H_moves_Å": [2.51], "film's_change": {"furthest_move": "O by 0.93 Å", "move_over_0.5_Å": "5 O, 1 Zn and 1 In", "bonds_broken": "3 In–O", "bonds_made": "2 In–O and 1 Zn–O"}, "saddle": {"its_unstable_mode_moves_most": "H", "hydrogen": [{"nearest_O_Å": 1.233, "next_O_Å": 1.28, "between_those_O_Å": 2.5, "nearest_O's_metals": "Zn at 1.97 Å (4 O), Zn at 2.08 Å (4 O), In at 2.25 Å (6 O)", "Bader_charge_e": 0.61}], "atoms_within_3.5_Å_of_the_moving_H_xyz": "H 0.00 0.00 0.00; O 0.98 -0.05 -0.75; O -0.95 -0.24 0.82; Zn 1.79 -0.92 0.83; In 0.06 -1.23 -2.43; O -1.15 -2.24 -1.05; Ga -0.62 -0.50 2.62; In -2.59 -0.81 -0.37; O 1.22 -0.24 2.57; Zn 2.29 0.65 -2.19; O 1.33 -2.83 0.92; O -2.95 1.06 -1.07", "imaginary_wavenumber_cm⁻¹": 1207}, "end": {"hydrogen_is": "a hydroxyl", "hydrogen": [{"nearest_O_Å": 0.967, "next_O_Å": 3.14, "between_those_O_Å": 2.81, "nearest_O's_metals": "Zn at 2.00 Å (4 O), Zn at 2.08 Å (4 O), In at 2.41 Å (6 O)", "Bader_charge_e": 0.59}]}, "end_over_the_start_eV": {"r²SCAN": -0.09, "HSE06": -0.3, "DD-PBE0": -0.35, "HISS": -0.42}, "barrier_eV": {"r²SCAN": 0.67, "HSE06": 0.59, "DD-PBE0": 0.62, "HISS": 0.66}, "barrier's_range_across_methods": {"eV": 0.08, "percent_of_their_mean": 13}, "repeats": [{"method": "r²SCAN in VASP 6.6.1, with its usual PAW potentials (In_d, Ga_d, Zn, O and H), at 600 eV and at the same k-point and structures. Where a filled level lies within 0.5 eV of the conduction edge, the lower of a singlet and a triplet is taken. A charged cell's PBEsol start warns of BRMIX, as it begins from neutral atoms.", "barrier_eV": 0.64}], "zero-point_change_eV": -0.12, "rates": {"100 °C": {"prefactor_THz": 1300.0, "log10_of_the_rate_per_second": {"r²SCAN": 6.0, "HSE06": 7.1, "DD-PBE0": 6.7, "HISS": 6.3}, "range_in_decades": 1.1, "H's_rate_over_D's": 7.3}, "250 °C": {"prefactor_THz": 240.0, "log10_of_the_rate_per_second": {"r²SCAN": 7.9, "HSE06": 8.7, "DD-PBE0": 8.4, "HISS": 8.1}, "range_in_decades": 0.8, "H's_rate_over_D's": 3.7}, "400 °C": {"prefactor_THz": 110.0, "log10_of_the_rate_per_second": {"r²SCAN": 9.0, "HSE06": 9.6, "DD-PBE0": 9.4, "HISS": 9.1}, "range_in_decades": 0.6, "H's_rate_over_D's": 2.7}}}, {"hop": "the proton moves to another O", "saddles_on_the_way": 2, "H_moves_Å": [3.57], "film's_change": {"furthest_move": "O by 0.99 Å", "move_over_0.5_Å": "4 O", "bonds_broken": "1 In–O and 2 Zn–O", "bonds_made": "2 In–O and 1 Zn–O"}, "saddle": {"its_unstable_mode_moves_most": "H", "hydrogen": [{"nearest_O_Å": 1.208, "next_O_Å": 1.26, "between_those_O_Å": 2.39, "nearest_O's_metals": "Ga at 1.86 Å (4 O), In at 2.12 Å (6 O), In at 2.45 Å (6 O)", "Bader_charge_e": 0.61}], "atoms_within_3.5_Å_of_the_moving_H_xyz": "H 0.00 0.00 0.00; O 1.18 0.24 -0.07; O -1.14 -0.13 -0.52; In 0.51 0.60 -2.06; Ga 2.17 0.69 1.44; O -1.49 0.87 2.33; In -1.35 -2.56 -0.24; In -2.62 1.21 0.48; In 2.23 -1.97 -0.07; O 1.98 -1.10 1.94; O 0.51 -2.77 -1.07; O -1.43 -2.14 1.78; O 1.91 -0.92 -2.47; Zn -2.38 -0.53 -2.29; O 1.31 1.84 2.53; O 0.47 2.60 -2.28", "imaginary_wavenumber_cm⁻¹": 1061}, "end": {"hydrogen_is": "a hydroxyl", "hydrogen": [{"nearest_O_Å": 0.973, "next_O_Å": 2.13, "between_those_O_Å": 2.9, "nearest_O's_metals": "In at 2.17 Å (5 O), Zn at 2.25 Å (4 O), In at 2.27 Å (6 O)", "Bader_charge_e": 0.59}]}, "end_over_the_start_eV": {"r²SCAN": 0.13, "HSE06": 0.06, "DD-PBE0": 0.01, "HISS": -0.05}, "barrier_eV": {"r²SCAN": 0.68, "HSE06": 0.65, "DD-PBE0": 0.64, "HISS": 0.67}, "barrier's_range_across_methods": {"eV": 0.03, "percent_of_their_mean": 5}, "zero-point_change_eV": -0.1, "rates": {"100 °C": {"prefactor_THz": 160.0, "log10_of_the_rate_per_second": {"r²SCAN": 5.1, "HSE06": 5.4, "DD-PBE0": 5.5, "HISS": 5.2}, "range_in_decades": 0.4, "H's_rate_over_D's": 5.5}, "250 °C": {"prefactor_THz": 43.0, "log10_of_the_rate_per_second": {"r²SCAN": 7.1, "HSE06": 7.4, "DD-PBE0": 7.4, "HISS": 7.2}, "range_in_decades": 0.3, "H's_rate_over_D's": 3.2}, "400 °C": {"prefactor_THz": 22.0, "log10_of_the_rate_per_second": {"r²SCAN": 8.3, "HSE06": 8.5, "DD-PBE0": 8.5, "HISS": 8.3}, "range_in_decades": 0.2, "H's_rate_over_D's": 2.5}}}, {"hop": "the proton moves to another O", "saddles_on_the_way": 3, "H_moves_Å": [5.03], "film's_change": {"furthest_move": "O by 0.96 Å", "move_over_0.5_Å": "2 O", "bonds_broken": "2 In–O", "bonds_made": "2 In–O"}, "saddle": {"its_unstable_mode_moves_most": "H", "hydrogen": [{"nearest_O_Å": 1.194, "next_O_Å": 1.25, "between_those_O_Å": 2.41, "nearest_O's_metals": "Ga at 1.84 Å (4 O), In at 2.16 Å (5 O), In at 2.64 Å (5 O)", "Bader_charge_e": 0.59}], "atoms_within_3.5_Å_of_the_moving_H_xyz": "H 0.00 0.00 0.00; O -0.92 0.55 0.53; O 0.89 -0.84 -0.25; In -0.41 -2.02 0.87; Ga -0.19 0.79 2.21; O -1.06 -0.51 -2.11; Zn 2.39 0.32 0.36; In -2.40 0.63 -1.03; In 0.94 -0.16 -2.56; O 1.64 1.11 1.98; O -0.45 -1.01 2.76; O 2.61 0.83 -1.53; O -2.01 -2.56 -0.34", "imaginary_wavenumber_cm⁻¹": 797}, "end": {"hydrogen_is": "a hydroxyl", "hydrogen": [{"nearest_O_Å": 0.966, "next_O_Å": 2.8, "between_those_O_Å": 2.72, "nearest_O's_metals": "Zn at 2.07 Å (4 O), In at 2.17 Å (5 O), In at 2.60 Å (5 O)", "Bader_charge_e": 0.55}]}, "end_over_the_start_eV": {"r²SCAN": -0.34, "HSE06": -0.52, "DD-PBE0": -0.6, "HISS": -0.72}, "barrier_eV": {"r²SCAN": 0.73, "HSE06": 0.59, "DD-PBE0": 0.56, "HISS": 0.54}, "barrier's_range_across_methods": {"eV": 0.19, "percent_of_their_mean": 31}, "zero-point_change_eV": -0.05, "other_saddles_that_slow_it": [{"over_r²SCAN's_highest_eV": {"r²SCAN": -0.05, "HSE06": -0.03, "DD-PBE0": -0.03, "HISS": -0.04}, "imaginary_wavenumber_cm⁻¹": 242, "zero-point_change_eV": 0.02, "prefactor_THz": {"100 °C": 0.89, "250 °C": 1.0, "400 °C": 1.1}}, {"over_r²SCAN's_highest_eV": {"r²SCAN": -0.08, "HSE06": -0.05, "DD-PBE0": -0.04, "HISS": -0.06}, "imaginary_wavenumber_cm⁻¹": 67, "zero-point_change_eV": 0.03, "prefactor_THz": {"100 °C": 0.93, "250 °C": 1.1, "400 °C": 1.2}}], "rates": {"100 °C": {"prefactor_THz": 5.3, "log10_of_the_rate_per_second": {"r²SCAN": 2.4, "HSE06": 4.2, "DD-PBE0": 4.5, "HISS": 4.9}, "range_in_decades": 2.4, "H's_rate_over_D's": 2.2}, "250 °C": {"prefactor_THz": 2.2, "log10_of_the_rate_per_second": {"r²SCAN": 5.0, "HSE06": 6.2, "DD-PBE0": 6.5, "HISS": 6.7}, "range_in_decades": 1.7, "H's_rate_over_D's": 2.0}, "400 °C": {"prefactor_THz": 1.3, "log10_of_the_rate_per_second": {"r²SCAN": 6.4, "HSE06": 7.4, "DD-PBE0": 7.6, "HISS": 7.8}, "range_in_decades": 1.4, "H's_rate_over_D's": 1.8}}, "notes": ["Its rates, and H's over D's (in r²SCAN), count the other saddles given too, while the barrier and the prefactor beside them are those of r²SCAN's highest alone. A height over it is from single points at both saddles, as the search left them, with spin tested only at a narrow gap."]}], "notes": ["At the start, relaxing in HSE06 led to another structure, with a move of 0.6 Å, so that has no value."]}, {"charge": "−1", "start": {"hydrogen_is": "H on metal", "hydrogen": [{"nearest_O_Å": 2.597, "its_metals": "Zn at 1.79 Å (3 O), In at 1.86 Å (5 O)", "Bader_charge_e": -0.46}]}, "search": "40 relaxations at neighbouring places, 17 NEBs and 22 saddles", "ionising": "It can give electrons to the conduction band, as it becomes a hydroxyl. In r²SCAN the lowest such way found has its top 1.06 eV over the start. That is only an upper bound, and has no rate, since the band lies well over its true edge at this k-point.", "hops": [{"hop": "H moves among the metals", "saddles_on_the_way": 4, "H_moves_Å": [4.84], "film's_change": {"furthest_move": "Zn by 2.82 Å", "move_over_0.5_Å": "1 Zn, 13 O and 1 Ga", "bonds_broken": "2 In–O, 1 Ga–O and 2 Zn–O", "bonds_made": "2 In–O and 1 Zn–O"}, "saddle": {"its_unstable_mode_moves_most": "H", "hydrogen": [{"nearest_O_Å": 2.361, "its_metals": "Zn at 1.57 Å (3 O), Ga at 2.02 Å (4 O)", "Bader_charge_e": -0.42}], "atoms_within_3.5_Å_of_the_moving_H_xyz": "H 0.00 0.00 0.00; Zn -0.88 0.90 -0.93; Ga 0.86 -1.57 0.94; O 0.58 -2.15 -0.78; O -0.02 -0.71 2.29; O -2.01 1.41 1.14; O -1.08 0.11 -2.65; Ga -1.71 0.05 2.33; O -0.58 2.74 -0.82; O 2.69 -1.16 0.74; In -0.93 -1.90 -2.20", "imaginary_wavenumber_cm⁻¹": 119}, "end": {"hydrogen_is": "H on metal", "hydrogen": [{"nearest_O_Å": 2.98, "its_metals": "Zn at 1.52 Å (2 O)", "Bader_charge_e": -0.33}]}, "end_over_the_start_eV": {"r²SCAN": 0.21, "HSE06": 0.03, "DD-PBE0": 0.1, "HISS": 0.05, "HSE06, relaxed": 0.03}, "barrier_eV": {"r²SCAN": 0.86, "HSE06": 0.85, "DD-PBE0": 0.88, "HISS": 0.87, "HSE06, relaxed": 0.83}, "barrier's_range_across_methods": {"eV": 0.05, "percent_of_their_mean": 6}, "repeats": [{"method": "r²SCAN in VASP 6.6.1, with its usual PAW potentials (In_d, Ga_d, Zn, O and H), at 600 eV and at the same k-point and structures. Where a filled level lies within 0.5 eV of the conduction edge, the lower of a singlet and a triplet is taken. A charged cell's PBEsol start warns of BRMIX, as it begins from neutral atoms.", "barrier_eV": 0.89}], "zero-point_change_eV": -0.01, "rates": {"100 °C": {"prefactor_THz": 200.0, "log10_of_the_rate_per_second": {"r²SCAN": 2.7, "HSE06": 2.8, "DD-PBE0": 2.4, "HISS": 2.5, "HSE06, relaxed": 3.1}, "range_in_decades": 0.7, "H's_rate_over_D's": 1.1}, "250 °C": {"prefactor_THz": 230.0, "log10_of_the_rate_per_second": {"r²SCAN": 6.1, "HSE06": 6.2, "DD-PBE0": 5.9, "HISS": 6.0, "HSE06, relaxed": 6.4}, "range_in_decades": 0.5, "H's_rate_over_D's": 1.1}, "400 °C": {"prefactor_THz": 240.0, "log10_of_the_rate_per_second": {"r²SCAN": 8.0, "HSE06": 8.0, "DD-PBE0": 7.8, "HISS": 7.9, "HSE06, relaxed": 8.2}, "range_in_decades": 0.4, "H's_rate_over_D's": 1.1}}}, {"hop": "H moves among the metals", "saddles_on_the_way": 1, "H_moves_Å": [3.55], "film's_change": {"furthest_move": "Zn by 1.66 Å", "move_over_0.5_Å": "2 Zn, 13 O and 1 Ga", "bonds_broken": "3 In–O, 1 Ga–O and 2 Zn–O", "bonds_made": "2 In–O and 4 Zn–O"}, "saddle": {"its_unstable_mode_moves_most": "H", "hydrogen": [{"nearest_O_Å": 2.581, "its_metals": "Zn at 1.66 Å (3 O), In at 2.31 Å (5 O)", "Bader_charge_e": -0.45}], "atoms_within_3.5_Å_of_the_moving_H_xyz": "H 0.00 0.00 0.00; Zn -1.20 -0.07 -1.15; In -0.78 1.83 1.19; O -1.71 1.74 -0.85; O -2.23 0.35 1.48; O 0.01 -1.73 2.15; O -0.79 -0.96 -2.76; Ga 0.96 -2.76 1.01; Ga -1.75 -1.15 2.39; O 0.69 -3.10 -0.76; O 0.72 1.90 2.64", "imaginary_wavenumber_cm⁻¹": 95}, "end": {"hydrogen_is": "H on metal", "hydrogen": [{"nearest_O_Å": 2.717, "its_metals": "Zn at 1.64 Å (3 O), In at 2.08 Å (5 O)", "Bader_charge_e": -0.43}]}, "end_over_the_start_eV": {"r²SCAN": 0.36, "HSE06": 0.31, "DD-PBE0": 0.35, "HISS": 0.34, "HSE06, relaxed": 0.3}, "barrier_eV": {"r²SCAN": 1.13, "HSE06": 1.21, "DD-PBE0": 1.23, "HISS": 1.25, "HSE06, relaxed": 1.21}, "barrier's_range_across_methods": {"eV": 0.12, "percent_of_their_mean": 10}, "zero-point_change_eV": -0.04, "rates": {"100 °C": {"prefactor_THz": 40.0, "log10_of_the_rate_per_second": {"r²SCAN": -1.7, "HSE06": -2.8, "DD-PBE0": -3.0, "HISS": -3.3, "HSE06, relaxed": -2.8}, "range_in_decades": 1.6, "H's_rate_over_D's": 1.2}, "250 °C": {"prefactor_THz": 36.0, "log10_of_the_rate_per_second": {"r²SCAN": 2.6, "HSE06": 1.9, "DD-PBE0": 1.7, "HISS": 1.5, "HSE06, relaxed": 1.9}, "range_in_decades": 1.2, "H's_rate_over_D's": 1.2}, "400 °C": {"prefactor_THz": 34.0, "log10_of_the_rate_per_second": {"r²SCAN": 5.0, "HSE06": 4.5, "DD-PBE0": 4.3, "HISS": 4.1, "HSE06, relaxed": 4.4}, "range_in_decades": 0.9, "H's_rate_over_D's": 1.1}}}, {"hop": "H moves among the metals", "saddles_on_the_way": 1, "H_moves_Å": [5.52], "film's_change": {"furthest_move": "O by 0.93 Å", "move_over_0.5_Å": "1 O and 2 Zn", "bonds_broken": "1 Zn–O", "bonds_made": "1 In–O and 1 Zn–O"}, "saddle": {"its_unstable_mode_moves_most": "H", "hydrogen": [{"nearest_O_Å": 2.465, "its_metals": "In at 1.93 Å (5 O), Zn at 2.20 Å (4 O)", "Bader_charge_e": -0.45}], "atoms_within_3.5_Å_of_the_moving_H_xyz": "H 0.00 0.00 0.00; In 1.66 -0.88 0.45; Zn -1.05 -1.93 -0.16; Zn 0.69 2.09 0.60; O 2.19 1.12 -0.11; O 0.08 -1.83 1.69; O 0.45 -2.05 -1.45; O -1.17 2.06 0.95; O -2.41 -0.93 0.77; Zn -2.59 0.92 0.28; In -1.33 -0.58 2.71; Ga 1.90 1.52 -1.88; Ga 0.94 -0.99 -2.89; O 0.28 0.94 -3.13; O 0.51 2.96 -1.42", "imaginary_wavenumber_cm⁻¹": 104}, "end": {"hydrogen_is": "H on metal", "hydrogen": [{"nearest_O_Å": 2.877, "its_metals": "Zn at 1.70 Å (3 O), Zn at 1.75 Å (3 O)", "Bader_charge_e": -0.44}]}, "end_over_the_start_eV": {"r²SCAN": -0.6, "HSE06": -0.59, "DD-PBE0": -0.55, "HISS": -0.55, "HSE06, relaxed": -0.59}, "barrier_eV": {"r²SCAN": 1.22, "HSE06": 1.31, "DD-PBE0": 1.36, "HISS": 1.48, "HSE06, relaxed": 1.31}, "barrier's_range_across_methods": {"eV": 0.26, "percent_of_their_mean": 20}, "zero-point_change_eV": -0.07, "rates": {"100 °C": {"prefactor_THz": 170.0, "log10_of_the_rate_per_second": {"r²SCAN": -2.3, "HSE06": -3.4, "DD-PBE0": -4.1, "HISS": -5.8, "HSE06, relaxed": -3.4}, "range_in_decades": 3.5, "H's_rate_over_D's": 1.3}, "250 °C": {"prefactor_THz": 120.0, "log10_of_the_rate_per_second": {"r²SCAN": 2.3, "HSE06": 1.5, "DD-PBE0": 1.0, "HISS": -0.2, "HSE06, relaxed": 1.5}, "range_in_decades": 2.5, "H's_rate_over_D's": 1.2}, "400 °C": {"prefactor_THz": 110.0, "log10_of_the_rate_per_second": {"r²SCAN": 4.9, "HSE06": 4.2, "DD-PBE0": 3.9, "HISS": 2.9, "HSE06, relaxed": 4.2}, "range_in_decades": 2.0, "H's_rate_over_D's": 1.1}}}]}], "note_on_the_runs": "A run of rough relaxations has up to four, with the time of all and the steps of the longest.", "run_times": ["rough r²SCAN relaxations of a search, in our DFT code, 16 runs (169 atoms): 140 to 922 s each on 8 vCPUs (AMD EPYC).", "rough r²SCAN bands, with their saddles and descents, in our DFT code, 46 runs (169 atoms): 147 to 2,334 s each on 8 vCPUs (AMD EPYC, Intel Xeon).", "r²SCAN saddle search and single point, in our DFT code, 7 runs (169 atoms): 307 to 491 s each on 8 vCPUs (AMD EPYC, Intel Xeon).", "single points in HSE06, DD-PBE0, HISS, with the search for lower states, in our DFT code, 8 runs (169 atoms): 39 to 50 s each on one H200.", "HSE06 saddle search and single point, in our DFT code, 4 runs (169 atoms): 40 to 53 s each on one H200.", "r²SCAN relaxation and single point, in our DFT code, 6 runs (169 atoms): 278 to 385 s each on 8 vCPUs (AMD EPYC, Intel Xeon).", "HSE06 relaxation and single point, in our DFT code, 4 runs (169 atoms): 25 to 28 s each on one H200.", "the whole cell's rough r²SCAN force constants, by finite differences, in our DFT code, 6 runs (169 atoms): 163 to 211 s each on one H200.", "single points in HSE06, DD-PBE0, HISS, with the search for lower states, in our DFT code, 4 runs (169 atoms): 53 to 74 s each on one H100.", "HSE06 saddle search and single point, in our DFT code, 2 runs (169 atoms): 37 to 50 s each on one H100.", "HSE06 relaxation and single point, in our DFT code, 2 runs (169 atoms): 24 to 26 s each on one H100.", "the whole cell's rough r²SCAN force constants, by finite differences, in our DFT code, 4 runs (169 atoms): 182 to 242 s each on one H100.", "single points in r²SCAN, HSE06, DD-PBE0, HISS, with the search for lower states, in our DFT code, 3 runs (169 atoms): 49 to 52 s each on one H100."]}